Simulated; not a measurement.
{"formula": "Rb2K2OCl2", "space_group": "I4/mmm", "property": "electric field gradients and quadrupole couplings", "method": {"name": "r²SCAN+rVV10", "program": "our DFT code", "known_error": "In our tests on 74 crystals, 83 quadrupole couplings of various elements lay typically 10% from the measured ones, and within 25% four times in five, though small ones can be far off."}, "notes": ["The gradients are for atoms at rest. Vzz is the tensor's principal value of largest size. A coupling is the size of eQVzz/h, for the isotope's tabulated quadrupole moment Q (Stone, IAEA, INDC(NDS)-0833, 2021).", "The remaining notes are on the crystal's structure and ground state.", "The gap in r²SCAN+rVV10 is typically 20 to 30% too narrow, by our tests."], "structure": {"cell": {"a": 5.051, "c": 16.506}, "sites": [["Rb", "4e", 0, 0, 0.1604], ["K", "4c", 0, 0.5, 0], ["O", "2a", 0, 0, 0], ["Cl", "4e", 0, 0, 0.3628]], "relaxed_in": "r²SCAN+rVV10", "starting_structure": "a calculated one, made by putting other elements into a structure from the Materials Project or the Crystallography Open Database and relaxing it with the learned potential PET-OMat"}, "values": {"sites": {"Rb": {"Vzz_1e21_V_per_m2": -10.5, "asymmetry": 0.0, "isotope": "87Rb", "quadrupole_coupling_size_MHz": 33.8, "highest_NQR_line_MHz": 16.9}, "K": {"Vzz_1e21_V_per_m2": -10.0, "asymmetry": 0.11, "isotope": "39K", "quadrupole_coupling_size_MHz": 14.6, "highest_NQR_line_MHz": 7.34}, "O": {"Vzz_1e21_V_per_m2": 1.0, "asymmetry": 0.0, "isotope": "17O", "quadrupole_coupling_size_MHz": 0.616, "highest_NQR_line_MHz": 0.185}, "Cl": {"Vzz_1e21_V_per_m2": -0.97, "asymmetry": 0.0, "Vzz_axis": "along c (towards a neighbouring Rb)", "isotope": "35Cl", "quadrupole_coupling_size_MHz": 1.92, "highest_NQR_line_MHz": 0.96}}}, "ground_state": {"method": "r²SCAN+rVV10", "program": "our DFT code", "energy_above_hull_meV_per_atom": 23, "magnetic_order": "none"}, "repeats": [{"of": "a calculation of field gradients", "report": ["Electric field gradients at Cl, by VASP in r²SCAN+rVV10, for the crystal at rest. Vzz is the tensor's principal value of largest size, in 10²¹ V/m², and η its asymmetry. C_Q is the size of eQVzz/h, for ³⁵Cl, which has spin 3/2 and Q = −81.7 mb. Every atom is held where it was in our DFT code's calculation of the field gradients.", "Cl: Vzz = −0.95 along c (towards a neighbouring Rb) and η = 0, so ³⁵Cl has C_Q = 1.88 MHz and its NQR line at 0.939 MHz.", "Vzz at other sites: Rb −10.9, K −9.80, O +0.98.", "In our tests in r²SCAN, gradients of under 10²¹ V/m² differed between the two codes by 0.09 × 10²¹ or more at one site in ten.", "The number of sites follows from the structure, which the repeat holds, so it isn't checked."]}], "notes_on_the_results": {"notes": ["By Löwdin's projections, Cl's p orbital along the axis of Vzz holds 1.93 electrons, and the two across it 1.93 each on average. These counts move charge from anions to cations, so they compare only between sites with like neighbours, and to about 0.03 electron. In our tests an imbalance of under 0.2 electron followed the gradient poorly."]}, "run_times": {"this_property": ["Our DFT code, r²SCAN+rVV10 single point with electric field gradients (7 atoms, 243 k-points): 15 s on 4 vCPUs (Intel Xeon).", "Our DFT code, r²SCAN+rVV10 single point (7 atoms, 243 k-points): 18 s on 4 vCPUs (Intel Xeon).", "Together these used 2.2 vCPU-minutes."]}}